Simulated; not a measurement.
{"material": "amorphous SiO₂/largely crystalline HfO₂ with an oxide layer of Tb, at 10.9×10¹⁴ cations/cm²", "family": "thinner and thicker dipole layers between amorphous silica and largely crystalline hafnia", "design": {"dopant": "Tb", "codopant": null, "share": 50, "cations": 12}, "added_cations_1e14_per_cm2": {"Tb": 10.88}, "method": "Learned potentials made this structure. NEP89 quenched the two films, and PET-MAD relaxed them, and then, with every mass set to 25 u, melted the middle of the stack at 5000 K, held it at 3200 K for 4.5 ps, cooled it to 1400 K in 9 ps and then to 100 K, and relaxed it. r²SCAN in our DFT code at 500 eV (PAW, Γ point, dipole correction) then relaxed it for up to 12 steps, towards 0.12 eV/Å. Atoms tagged 0 stayed where the potentials put them, and those tagged 2 moved as one body. The undoped stacks' and crystalline oxides' values were calculated beforehand in our DFT code, with the same PAW files. A threshold shift is the vacuum step of a blank, which is the same stack with a layer of HfO₂, less this stack's. The learned potential is poor for open 4f shells, so it melted Y in place of Tb, and only the DFT relaxation tells the two apart. There Tb is trivalent, with its 4f electrons held in the core, so their levels are left out of the gap. The blank's layer has as many cations as this one. What HSE06 adds to the blank is taken from a blank with eight. No cell was tested for whether bonds still join the silica to the hafnia.", "check_against_measurements": "At this dose the method failed its check. With La, Al and Y, mean shifts from the blank were 0.37 V off, where predicting no shift gives 0.29, though the three came out in the measured order. From the stack with no layer, which wasn't the check's zero, they were 0.20 V off. The measured values were interpolated or scaled from other doses, and the other elements and quantities are unchecked at this one. No measured shift was compared for Tb.", "limits": "There is no silicon channel, gate metal or fixed charge, and the layer was put at the interface by hand. The potentials have no explicit long-range electrostatics. PET-MAD's energies favour large dipoles more than r²SCAN's do, so it probably exaggerates differences between layers. The slab's free faces can set its gap. The melt's height is fixed by an assumed volume for each oxide, which the added thickness mostly repeats.", "note": "This is one small glass. Its step scatters from glass to glass by 0.6 to 1.2 V, depending on the layer, so only the mean of many is a prediction. A state's shares are as our DFT code divides it among the atoms, and another division would give other shares.", "caution": "Some of these results are doubtful; see the notes after them.", "zero_of_the_shifts": "The blank only adds HfO₂ to HfO₂, which should shift nothing, yet its vacuum step lies 0.41 ± 0.05 V from that of the stack with no layer, for an unknown cause. So the zero of these shifts is unsure by about that much, and those from the blank were mostly more negative than the measured ones.", "threshold_shift_of_all_cells_V": {"mean": -0.633, "standard_error": 0.089, "cells": 128, "mean_from_the_stack_with_no_layer": -0.223}, "r2SCAN": {"vacuum_step_hafnia_less_silica_eV": -2.24, "slab_gap_eV": 3.872, "highest_filled_state_shares": {"O": 0.95, "Si": 0.0, "Hf": 0.01, "Tb": 0.04}, "lowest_empty_state_shares": {"O": 0.39, "Si": 0.0, "Hf": 0.61, "Tb": 0.0}, "threshold_shift_V": 0.788, "largest_force_left_eV_per_angstrom": 0.065, "dopants": {"Tb": {"effective_coordination_number": 5.46, "oxygen_bond_angstrom": 2.284, "share_of_its_oxygens_on_Si": 0.36, "share_of_its_oxygens_on_Hf": 0.59}}, "Si_O_Si_bridges": 40, "oxygens_on_one_Si": 16, "O_O_bonds": 0}, "structure_from_the_learned_potentials": {"cell_angstrom": [10.5, 10.5, 30.0], "elements": "O Si O Si O O Si Si O Si O Si O O O O Si O O O O Si Si O O O Si O O O O O Si O O O O Si O O O O Si O O Si Si Si O O O Si O O Si O O O O O O Si Si O O O O O Si Si Si Si O O O O O Hf O Hf O Hf O O O O Hf O O O Hf O O O Hf Hf O O O O O Hf O O O Hf O O O O O Hf Hf Hf Hf Hf Hf O O Hf O O O O Hf Hf O Hf O O Hf O Hf O O O O Hf Hf Hf O O O O O O O O Tb O O O O O O Tb Tb O O Tb Tb Tb Tb O Tb O Tb Tb O Tb Tb O O O", "tags": "110001111000001110101000011001101010100010010100000011001001111111111100121211121111221212211211111221221222122112122122212212122222111122121211111111111111111111111111111111", "positions_angstrom": [[5.921, 5.016, 14.87], [6.323, 3.398, 10.702], [5.775, 4.204, 5.412], [0.482, 7.724, 6.055], [7.397, 4.171, 7.421], [6.88, 3.639, 12.294], [4.492, 7.483, 11.686], [1.261, 9.079, 12.337], [2.022, 5.524, 14.351], [7.151, 4.893, 5.975], [1.87, 5.605, 8.29], [2.647, 4.184, 8.3], [4.549, 8.046, 6.313], [10.038, 4.964, 7.286], [7.05, 2.513, 9.532], [6.448, 4.847, 9.999], [6.447, 6.443, 9.643], [0.224, 9.252, 5.51], [7.692, 7.474, 9.375], [6.677, 8.81, 7.426], [8.818, 2.182, 11.73], [1.114, 0.074, 5.963], [10.056, 5.0, 5.655], [2.691, 8.866, 8.216], [0.391, 0.531, 7.331], [1.207, 4.95, 12.003], [2.045, 6.115, 12.844], [0.072, 7.45, 7.63], [1.223, 1.496, 5.182], [10.335, 6.054, 9.853], [10.276, 9.632, 12.7], [8.544, 4.627, 5.151], [2.828, 9.303, 9.806], [0.797, 4.043, 5.175], [0.856, 1.849, 11.969], [3.434, 2.932, 5.466], [6.816, 9.954, 9.885], [5.918, 7.465, 6.944], [4.088, 4.281, 7.565], [10.306, 6.548, 5.173], [2.426, 9.67, 13.304], [8.363, 1.619, 7.516], [0.286, 5.98, 8.311], [10.495, 3.482, 10.159], [2.669, 10.062, 6.016], [8.489, 3.556, 12.528], [9.507, 0.617, 8.139], [7.537, 9.067, 8.771], [5.611, 6.534, 8.236], [2.092, 7.518, 6.003], [8.942, 9.605, 8.243], [4.738, 3.371, 6.369], [5.127, 2.415, 11.188], [9.96, 1.02, 9.654], [7.131, 2.637, 7.906], [1.788, 3.089, 7.428], [9.098, 4.894, 11.828], [5.706, 2.26, 7.139], [6.842, 6.506, 6.007], [2.257, 3.854, 17.707], [1.215, 7.456, 12.582], [10.188, 2.023, 10.868], [5.296, 6.052, 18.891], [3.581, 0.2, 10.247], [3.737, 8.107, 10.414], [1.465, 9.303, 10.715], [5.849, 6.919, 11.077], [2.848, 3.679, 9.795], [9.258, 9.178, 13.903], [10.444, 4.891, 10.94], [1.808, 2.898, 5.791], [3.081, 8.616, 6.65], [9.432, 3.037, 20.819], [1.98, 9.044, 24.845], [8.869, 5.632, 21.136], [5.481, 9.042, 24.841], [2.098, 2.718, 20.92], [0.286, 1.649, 20.737], [10.431, 4.673, 16.061], [3.731, 2.644, 24.408], [0.819, 9.176, 17.684], [3.535, 1.068, 20.576], [6.785, 2.816, 19.922], [0.615, 1.698, 18.714], [3.734, 4.114, 23.017], [7.233, 4.112, 23.026], [2.56, 4.172, 19.692], [1.989, 6.601, 24.79], [1.835, 0.17, 21.212], [0.23, 4.116, 23.029], [7.23, 2.64, 24.412], [6.091, 9.516, 15.563], [5.382, 0.318, 21.117], [8.98, 6.6, 24.797], [0.248, 3.482, 17.636], [0.183, 6.56, 20.48], [4.459, 7.456, 18.753], [9.411, 8.091, 21.026], [2.05, 5.653, 21.176], [1.984, 3.792, 24.837], [7.235, 1.387, 22.826], [3.613, 7.201, 20.824], [3.739, 6.642, 22.831], [0.223, 1.39, 22.831], [9.913, 7.102, 18.695], [5.483, 5.231, 23.314], [0.228, 9.362, 23.032], [7.234, 6.64, 22.835], [0.515, 4.716, 19.32], [3.729, 9.362, 23.025], [8.979, 3.791, 24.845], [8.231, 4.152, 19.85], [2.709, 8.644, 17.942], [3.732, 7.893, 24.418], [7.351, 0.372, 16.241], [0.23, 7.895, 24.425], [8.981, 5.232, 23.321], [8.615, 3.783, 17.914], [5.482, 1.348, 24.777], [7.231, 7.892, 24.422], [3.73, 1.387, 22.826], [9.093, 0.395, 20.78], [7.233, 9.359, 23.027], [5.482, 6.598, 24.791], [7.069, 0.675, 20.11], [0.229, 2.644, 24.415], [2.249, 6.918, 17.002], [5.482, 10.476, 23.308], [0.233, 6.643, 22.84], [8.979, 9.043, 24.849], [1.979, 10.479, 23.314], [5.478, 3.79, 24.838], [4.127, 9.566, 14.53], [6.52, 0.82, 18.17], [5.459, 7.768, 21.23], [1.973, 7.931, 19.898], [1.979, 1.352, 24.782], [8.979, 10.479, 23.315], [7.429, 7.517, 20.863], [1.984, 5.232, 23.315], [6.971, 2.318, 15.855], [8.977, 1.349, 24.788], [4.369, 7.597, 15.122], [7.399, 9.171, 19.709], [10.278, 8.518, 15.039], [0.934, 2.093, 16.018], [5.003, 0.687, 13.575], [8.241, 6.548, 15.956], [3.724, 5.724, 15.874], [3.059, 3.052, 13.433], [4.302, 2.556, 16.206], [9.1, 3.523, 14.002], [4.314, 5.361, 20.073], [2.96, 10.006, 16.222], [8.949, 10.418, 17.363], [10.449, 6.9, 16.546], [6.615, 7.345, 14.751], [8.816, 0.069, 14.722], [4.958, 8.666, 12.697], [2.905, 2.281, 11.315], [9.64, 9.296, 19.166], [2.827, 1.555, 17.341], [0.206, 10.456, 16.056], [6.823, 6.03, 19.504], [5.116, 2.833, 14.174], [3.587, 6.313, 12.366], [5.794, 2.872, 17.795], [8.042, 4.434, 15.74], [8.014, 8.317, 13.458], [5.498, 0.066, 11.406], [1.022, 3.434, 14.191], [3.958, 2.545, 19.185], [3.316, 10.435, 18.925], [5.242, 5.12, 17.598]]}, "structure_after_r2SCAN": {"cell_angstrom": [10.5, 10.5, 30.0], "elements": "O Si O Si O O Si Si O Si O Si O O O O Si O O O O Si Si O O O Si O O O O O Si O O O O Si O O O O Si O O Si Si Si O O O Si O O Si O O O O O O Si Si O O O O O Si Si Si Si O O O O O Hf O Hf O Hf O O O O Hf O O O Hf O O O Hf Hf O O O O O Hf O O O Hf O O O O O Hf Hf Hf Hf Hf Hf O O Hf O O O O Hf Hf O Hf O O Hf O Hf O O O O Hf Hf Hf O O O O O O O O Tb O O O O O O Tb Tb O O Tb Tb Tb Tb O Tb O Tb Tb O Tb Tb O O O", "tags": "110001111000001110101000011001101010100010010100000011001001111111111100121211121111221212211211111221221222122112122122212212122222111122121211111111111111111111111111111111", "positions_angstrom": [[5.722, 5.251, 14.597], [6.208, 3.436, 10.64], [5.775, 4.204, 5.412], [0.482, 7.724, 6.055], [7.397, 4.171, 7.421], [6.737, 3.677, 12.245], [4.307, 7.499, 11.626], [1.055, 9.256, 12.139], [1.724, 5.704, 14.211], [7.151, 4.893, 5.975], [1.87, 5.605, 8.29], [2.647, 4.184, 8.3], [4.549, 8.046, 6.313], [10.038, 4.964, 7.286], [6.985, 2.544, 9.52], [6.388, 4.898, 10.008], [6.393, 6.488, 9.657], [0.224, 9.252, 5.51], [7.653, 7.5, 9.428], [6.677, 8.81, 7.426], [8.644, 2.22, 11.611], [1.114, 0.074, 5.963], [10.056, 5.0, 5.655], [2.691, 8.866, 8.216], [0.391, 0.531, 7.331], [1.047, 5.088, 11.873], [1.867, 6.257, 12.704], [0.072, 7.45, 7.63], [1.223, 1.496, 5.182], [10.226, 6.138, 9.802], [10.022, 9.759, 12.341], [8.544, 4.627, 5.151], [2.799, 9.308, 9.77], [0.797, 4.043, 5.175], [0.673, 2.05, 11.968], [3.434, 2.932, 5.466], [6.845, 10.008, 9.839], [5.918, 7.465, 6.944], [4.088, 4.281, 7.565], [10.306, 6.548, 5.173], [2.112, 9.929, 13.175], [8.363, 1.619, 7.516], [0.286, 5.98, 8.311], [10.313, 3.556, 10.061], [2.669, 10.062, 6.016], [8.339, 3.576, 12.438], [9.507, 0.617, 8.139], [7.537, 9.067, 8.771], [5.611, 6.534, 8.236], [2.092, 7.518, 6.003], [8.942, 9.605, 8.243], [4.738, 3.371, 6.369], [5.022, 2.458, 11.123], [9.952, 1.046, 9.642], [7.131, 2.637, 7.906], [1.788, 3.089, 7.428], [8.939, 4.934, 11.755], [5.706, 2.26, 7.139], [6.842, 6.506, 6.007], [2.016, 4.118, 17.384], [1.129, 7.634, 12.371], [10.053, 2.112, 10.807], [5.092, 6.323, 18.587], [3.707, 0.089, 10.226], [3.404, 7.949, 10.4], [1.391, 9.562, 10.564], [5.7, 6.998, 11.038], [2.782, 3.634, 9.791], [8.952, 9.384, 13.531], [10.277, 4.956, 10.855], [1.808, 2.898, 5.791], [3.081, 8.616, 6.65], [9.225, 3.324, 20.469], [1.755, 9.327, 24.479], [8.649, 5.904, 20.796], [5.255, 9.325, 24.474], [1.86, 3.01, 20.574], [0.068, 1.925, 20.391], [10.161, 4.899, 15.803], [3.506, 2.928, 24.041], [0.585, 9.324, 17.244], [3.313, 1.329, 20.215], [6.558, 3.06, 19.639], [0.401, 1.901, 18.39], [3.508, 4.397, 22.65], [7.008, 4.396, 22.659], [2.338, 4.455, 19.358], [1.764, 6.884, 24.423], [1.604, 0.444, 20.857], [0.005, 4.4, 22.662], [7.005, 2.923, 24.045], [5.874, 9.709, 15.321], [5.151, 0.582, 20.766], [8.755, 6.883, 24.43], [0.008, 3.716, 17.336], [-0.048, 6.831, 20.134], [4.254, 7.717, 18.418], [9.201, 8.377, 20.697], [1.83, 5.945, 20.819], [1.759, 4.076, 24.47], [7.009, 1.671, 22.459], [3.396, 7.504, 20.473], [3.514, 6.926, 22.464], [-0.002, 1.674, 22.464], [9.634, 7.372, 18.382], [5.258, 5.515, 22.947], [0.003, 9.646, 22.665], [7.008, 6.924, 22.468], [0.29, 4.987, 18.984], [3.504, 9.646, 22.658], [8.753, 4.075, 24.478], [7.98, 4.407, 19.542], [2.49, 8.854, 17.584], [3.507, 8.177, 24.051], [7.141, 0.594, 15.92], [0.005, 8.179, 24.058], [8.755, 5.516, 22.954], [8.349, 3.988, 17.622], [5.257, 1.632, 24.411], [7.006, 8.176, 24.055], [3.504, 1.671, 22.459], [8.866, 0.678, 20.468], [7.008, 9.643, 22.66], [5.257, 6.882, 24.424], [6.855, 0.925, 19.79], [0.004, 2.928, 24.049], [2.016, 7.075, 16.792], [5.256, 10.759, 22.942], [0.008, 6.926, 22.473], [8.753, 9.327, 24.483], [1.754, 10.763, 22.947], [5.253, 4.074, 24.471], [3.883, 9.74, 14.339], [6.335, 1.065, 17.852], [5.248, 8.058, 20.872], [1.745, 8.222, 19.541], [1.754, 1.636, 24.415], [8.754, 10.763, 22.948], [7.229, 7.802, 20.502], [1.758, 5.516, 22.948], [6.708, 2.522, 15.538], [8.752, 1.633, 24.422], [4.1, 7.807, 15.027], [7.211, 9.446, 19.353], [9.954, 8.691, 14.652], [0.718, 2.308, 15.754], [4.76, 0.847, 13.426], [8.009, 6.799, 15.658], [3.478, 5.829, 15.662], [2.894, 3.194, 13.196], [4.046, 2.948, 15.929], [8.943, 3.54, 13.897], [4.108, 5.64, 19.763], [2.707, 10.261, 15.943], [8.779, 10.678, 16.979], [10.228, 7.139, 16.236], [6.341, 7.551, 14.485], [8.551, 0.289, 14.336], [4.716, 8.749, 12.582], [2.807, 2.125, 11.25], [9.477, 9.592, 18.815], [2.59, 1.817, 17.028], [0.024, 10.649, 15.62], [6.616, 6.295, 19.188], [4.955, 3.066, 13.904], [3.466, 6.329, 12.388], [5.599, 3.125, 17.484], [7.824, 4.671, 15.474], [7.645, 8.623, 13.068], [5.597, 0.125, 11.406], [0.854, 3.576, 13.928], [3.736, 2.814, 18.86], [3.091, 10.673, 18.598], [5.06, 5.371, 17.314]]}, "notes_on_the_results": {"known_limit": "Where our DFT code holds a lanthanide's 4f shell in the core, it uses pslibrary's PAW files with an added f projector. That projector was set by agreement with VASP, so a repeat in VASP isn't wholly independent. "}, "run_times": ["melt and quench of 2 cells with the learned potential PET-MAD, 64 runs (174 atoms): 2,714 to 5,619 s each on 4 vCPUs (AMD EPYC, Intel Xeon).", "r²SCAN relaxation in our DFT code, 128 runs (174 atoms): 144 to 793 s each on 16 vCPUs (AMD EPYC, Intel Xeon).", "HSE06 single point in our DFT code, 4 runs (174 atoms): 538 to 1,112 s each on 16 vCPUs (AMD EPYC, Intel Xeon)."]}